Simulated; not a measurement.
{"formula": "VN", "space_group": "P-6m2", "property": "electric field gradients and quadrupole couplings", "method": {"name": "r²SCAN", "program": "dft", "known_error": "In our tests on 74 crystals, 83 quadrupole couplings of various elements lay typically 10% from the measured ones, and within 25% four times in five, though small ones can be far off."}, "notes": ["The gradients are for atoms at rest. Vzz is the tensor's principal value of largest size. A coupling is the size of eQVzz/h, for the isotope's tabulated quadrupole moment Q (Stone, IAEA, INDC(NDS)-0833, 2021)."], "caution": "Some of these results are doubtful; see the notes after them.", "structure": {"cell": {"a": 2.727, "c": 2.634}, "sites": [["V", "1a", 0, 0, 0], ["N", "1d", "1/3", "2/3", 0.5]], "relaxed_in": "r²SCAN", "starting_structure": "a calculated one from the Materials Project"}, "values": {"sites": {"V": {"Vzz_1e21_V_per_m2": -0.78, "asymmetry": 0.0, "Vzz_axis": "along c", "isotope": "51V", "quadrupole_coupling_size_MHz": 0.978, "highest_NQR_line_MHz": 0.21}, "N": {"Vzz_1e21_V_per_m2": -0.14, "asymmetry": 0.0, "isotope": "14N", "quadrupole_coupling_size_MHz": 0.071, "highest_NQR_line_MHz": 0.053}}}, "ground_state": {"method": "r²SCAN", "program": "dft", "energy_above_hull_meV_per_atom": 0, "magnetic_order": "none"}, "notes_on_the_results": {"notes": ["By Löwdin's projections, V's d orbitals hold 3.74 electrons, and dxy + dx²−y² − (dxz + dyz)/2 − dz² is +0.13, with z along the axis of Vzz. These counts move charge from anions to cations, so they compare only between sites with like neighbours, and to about 0.03 electron. A positive imbalance makes Vzz more positive, but uneven p orbitals, which aren't counted, often outweigh it.", "At N, a coarser mesh of k-points may change the gradient by up to a quarter, or by 0.04 × 10²¹ V/m² where it is small."]}, "run_times": {"this_property": ["r²SCAN single point with electric field gradients, 2 runs (2 atoms): 8 s (27,900 k-points) and 18 s (70,602 k-points) on 4 vCPUs (AMD EPYC).", "r²SCAN single point (2 atoms, 14,400 k-points): 8 s on 4 vCPUs (AMD EPYC).", "Together these used 2.3 vCPU-minutes."]}}